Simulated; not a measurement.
{"material": "amorphous B₀.₉P₀.₁O₁.₆ on Ge₇Sn", "family": "amorphous insulators on silicon, germanium and other cubic channels", "design": {"channel": "Ge7Sn", "host": "B", "guest": "P", "share": 0.1, "nitrogen": 0}, "what": "one periodic stack of amorphous B₀.₉P₀.₁O₁.₆ and Ge₇Sn(001), with two interfaces", "formula": "Sn12B56Ge76O115P6", "method": "A stack is periodic, with two abrupt interfaces on Ge₇Sn(001), and has no native oxide, interlayer, hydrogen or fixed charge. The insulator has just enough extra anions to take the electrons of the faces' cut bonds. The channel is an unstrained, ordered cell of eight atoms, and not a random alloy. The insulator was melted and quenched between the faces by the learned potential PET-MAD, with every mass set to 25 u, under restraints that keep the channel whole, its back bonds free of anions, the anions apart and the film unpolarised. Then r²SCAN relaxed it for up to about eight steps at one k-point, with the channel's inner planes held, and lined up the two sides by the potentials at their atoms. The insulator's edges are medians over 5 cells of the glass alone, which PET-MAD quenched and r²SCAN relaxed. They are from PBE0 with 1/ε∞ of exact exchange, in one snapshot of PET-MAD's zero-point and 300 K vibrations. The channel's edges are HSE06's at r²SCAN's lattice, with the valence edge raised as spin–orbit coupling raises r²SCAN's. The code is our DFT code, but for the channel's lattice and spin–orbit shift and the glass's ε∞, which are VASP's.", "check_against_measurements": {"summary": "This method failed its check, against internal photoemission from one group on 12 channels and photoemission from seven groups on silicon. Between channels, a change in the insulator's conduction edge over the channel's valence edge was 0.68 eV off (root mean square), where 0.5 was allowed and predicting no change gives 0.70. A change of insulator was 0.69 eV off for electrons, against 0.64, and 0.87 for holes, against 0.92. Without silica, both were about twice as far off as predicting no change. Against internal photoemission, the conduction edges of insulators other than silica lay 0.5 eV too low on silicon, on average, and 0.5 eV too high on germanium. Barriers for holes were 0.7 eV too high on average, and Al₂O₃'s and HfO₂'s on silicon 0.9 to 2.3 eV too high. Nine of the alloy channels weren't compared, SiGe among them. The channel's gap, which the barrier for electrons subtracts, is unchecked, as are the density, the permittivity and the bonds.", "properties": {}}, "caveats": ["The potential feels no long-range field, and it sets where the ions near the interface end up, and so the interface's dipole. Melting eight pairs again in r²SCAN moved their mean barriers by up to 0.7 eV, and the standard errors leave that out.", "A stack has a gap if r²SCAN gives it over 0.3 eV at its one k-point. The others are averaged in, and the mean is unsound if they are the majority.", "By our own rule, a cell is partly crystallised if its cations' strongest Bragg peak is over half a perfect crystal's. Glassy ones have 0.15 to 0.4 of it, and some lie between.", "The hybrid's gaps of these glasses can miss those of real films by about 2 eV either way. Silica's is 9.9 eV against a measured 8.9 (Afanas'ev and Stesmans, 2000)."], "caution": "Some of these results are doubtful; see the notes after them.", "this_stack": {"electron_barrier_ev": 4.451, "hole_barrier_ev": 6.042, "r2scan_gap_at_one_k_point_ev": 0.349}, "mean_of_all_stacks": {"electron_barrier_ev": 4.741, "hole_barrier_ev": 5.752, "percent_with_a_gap": 70.0}, "partly_crystallised": false, "strongest_bragg_peak_of_the_cations": 0.139, "mean_atom_of_the_channel_faces": {"bonds_to_insulator_anions": 2.062, "bonds_to_insulator_cations": 0.0, "bonds_along_the_face": 0.0, "share_with_under_four_bonds": 0.062}, "largest_force_left_ev_angstrom": 0.115, "quench_ps": 13.8, "structure_from_learned_potential": {"lattice_angstrom": [[11.592, 0.0, 0.0], [0.0, 11.592, 0.0], [0.0, 0.0, 34.617]], "sites_fractional": [["Ge", 0.0611, 0.006, 0.4182], ["Ge", 0.2424, 0.2228, 0.4154], ["Ge", 0.9889, 0.4619, 0.4193], ["Ge", 0.2828, 0.7452, 0.4558], ["Ge", 0.58, 0.042, 0.4272], ["Ge", 0.7712, 0.2748, 0.4199], ["Ge", 0.5297, 0.5327, 0.4171], ["Ge", 0.7226, 0.7449, 0.4094], ["Ge", 0.1257, 0.3612, 0.3761], ["Sn", 0.401, 0.103, 0.3798], ["Ge", 0.162, 0.861, 0.375], ["Sn", 0.3461, 0.6483, 0.3864], ["Ge", 0.6308, 0.3815, 0.3764], ["Sn", 0.8815, 0.1077, 0.3822], ["Ge", 0.6055, 0.8854, 0.3749], ["Sn", 0.8895, 0.6262, 0.3774], ["Ge", 0.9976, 0.2455, 0.3351], ["Ge", 0.2549, 0.0012, 0.333], ["Ge", 0.0132, 0.7619, 0.3349], ["Ge", 0.2445, 0.4981, 0.3381], ["Ge", 0.5059, 0.2554, 0.3362], ["Ge", 0.7448, 0.9939, 0.3351], ["Ge", 0.4916, 0.7505, 0.336], ["Ge", 0.7532, 0.5008, 0.3344], ["Ge", 0.125, 0.125, 0.2944], ["Ge", 0.375, 0.375, 0.2944], ["Ge", 0.125, 0.625, 0.2944], ["Ge", 0.375, 0.875, 0.2944], ["Ge", 0.625, 0.125, 0.2944], ["Ge", 0.875, 0.375, 0.2944], ["Ge", 0.625, 0.625, 0.2944], ["Ge", 0.875, 0.875, 0.2944], ["Ge", 0.0041, 0.9959, 0.2539], ["Ge", 0.2459, 0.2541, 0.2539], ["Ge", 0.0041, 0.4959, 0.2539], ["Ge", 0.2459, 0.7541, 0.2539], ["Ge", 0.5041, 0.9959, 0.2539], ["Ge", 0.7459, 0.2541, 0.2539], ["Ge", 0.5041, 0.4959, 0.2539], ["Ge", 0.7459, 0.7541, 0.2539], ["Ge", 0.125, 0.375, 0.2107], ["Sn", 0.375, 0.125, 0.2107], ["Ge", 0.125, 0.875, 0.2107], ["Sn", 0.375, 0.625, 0.2107], ["Ge", 0.625, 0.375, 0.2107], ["Sn", 0.875, 0.125, 0.2107], ["Ge", 0.625, 0.875, 0.2107], ["Sn", 0.875, 0.625, 0.2107], ["Ge", 0.0041, 0.2541, 0.1674], ["Ge", 0.2459, 0.9959, 0.1674], ["Ge", 0.0041, 0.7541, 0.1674], ["Ge", 0.2459, 0.4959, 0.1674], ["Ge", 0.5041, 0.2541, 0.1674], ["Ge", 0.7459, 0.9959, 0.1674], ["Ge", 0.5041, 0.7541, 0.1674], ["Ge", 0.7459, 0.4959, 0.1674], ["Ge", 0.125, 0.125, 0.127], ["Ge", 0.375, 0.375, 0.127], ["Ge", 0.125, 0.625, 0.127], ["Ge", 0.375, 0.875, 0.127], ["Ge", 0.625, 0.125, 0.127], ["Ge", 0.875, 0.375, 0.127], ["Ge", 0.625, 0.625, 0.127], ["Ge", 0.875, 0.875, 0.127], ["Ge", 0.9992, 0.0036, 0.0866], ["Ge", 0.256, 0.2467, 0.0836], ["Ge", 0.0078, 0.496, 0.0855], ["Ge", 0.2538, 0.7498, 0.0883], ["Ge", 0.5109, 0.9907, 0.0866], ["Ge", 0.7514, 0.2534, 0.0844], ["Ge", 0.499, 0.4984, 0.0842], ["Ge", 0.7644, 0.738, 0.0874], ["Ge", 0.1354, 0.3779, 0.0428], ["Sn", 0.3872, 0.1108, 0.0399], ["Ge", 0.1267, 0.8718, 0.0516], ["Sn", 0.3649, 0.6245, 0.0387], ["Ge", 0.6286, 0.3776, 0.0425], ["Sn", 0.8705, 0.1214, 0.0371], ["Ge", 0.6451, 0.868, 0.0491], ["Sn", 0.8601, 0.5914, 0.0372], ["Ge", 0.0025, 0.2712, 0.0012], ["Ge", 0.2457, 0.9736, 0.0023], ["Ge", 0.9933, 0.7618, 0.0128], ["Ge", 0.2205, 0.511, 0.991], ["Ge", 0.5236, 0.2429, 0.9994], ["Ge", 0.7738, 0.9487, 0.9961], ["Ge", 0.5452, 0.731, 0.0091], ["Ge", 0.6612, 0.4944, 0.9817], ["O", 0.9224, 0.0331, 0.6916], ["O", 0.7581, 0.3324, 0.8424], ["O", 0.9001, 0.8062, 0.9081], ["O", 0.804, 0.1067, 0.5073], ["B", 0.0543, 0.528, 0.4981], ["O", 0.4076, 0.9075, 0.5205], ["O", 0.0921, 0.4065, 0.7869], ["O", 0.0229, 0.5967, 0.7922], ["O", 0.3115, 0.1835, 0.5062], ["P", 0.9192, 0.6002, 0.6339], ["O", 0.3232, 0.6598, 0.4953], ["O", 0.5321, 0.8146, 0.9636], ["O", 0.7887, 0.4711, 0.55], ["B", 0.0074, 0.4789, 0.798], ["O", 0.182, 0.1414, 0.8778], ["B", 0.7504, 0.2092, 0.5002], ["B", 0.845, 0.3484, 0.8163], ["O", 0.7747, 0.9383, 0.7283], ["B", 0.3763, 0.282, 0.6688], ["P", 0.0068, 0.6931, 0.7612], ["B", 0.7472, 0.4466, 0.6484], ["P", 0.6326, 0.7827, 0.5178], ["O", 0.07, 0.5096, 0.4592], ["B", 0.5234, 0.6045, 0.6457], ["B", 0.0068, 0.7793, 0.8932], ["B", 0.9378, 0.7489, 0.5991], ["B", 0.5369, 0.4019, 0.6486], ["B", 0.9736, 0.2979, 0.8972], ["O", 0.6161, 0.2135, 0.9588], ["B", 0.3704, 0.2656, 0.4851], ["B", 0.7129, 0.4003, 0.5313], ["B", 0.1763, 0.6894, 0.7042], ["B", 0.5925, 0.2293, 0.9202], ["O", 0.7516, 0.7275, 0.508], ["O", 0.3536, 0.6585, 0.793], ["O", 0.6619, 0.6439, 0.9933], ["B", 0.2057, 0.3297, 0.6374], ["B", 0.3056, 0.8394, 0.686], ["P", 0.5246, 0.5483, 0.856], ["B", 0.9057, 0.4495, 0.5499], ["B", 0.5281, 0.4085, 0.4919], ["B", 0.325, 0.7369, 0.8205], ["O", 0.8843, 0.2717, 0.723], ["O", 0.518, 0.9998, 0.4712], ["B", 0.8237, 0.0631, 0.5444], ["B", 0.1703, 0.3194, 0.79], ["B", 0.5744, 0.7065, 0.5894], ["O", 0.7633, 0.9036, 0.9477], ["O", 0.8479, 0.0043, 0.8955], ["O", 0.0863, 0.6529, 0.7266], ["O", 0.2331, 0.6168, 0.6805], ["O", 0.7998, 0.3824, 0.6756], ["O", 0.6527, 0.783, 0.7352], ["O", 0.4014, 0.8103, 0.9069], ["O", 0.9457, 0.7609, 0.4878], ["O", 0.5865, 0.8852, 0.8752], ["B", 0.4424, 0.0749, 0.9056], ["O", 0.4791, 0.3007, 0.6501], ["B", 0.4666, 0.6298, 0.7844], ["O", 0.0097, 0.937, 0.4606], ["B", 0.938, 0.0109, 0.6561], ["B", 0.2276, 0.4983, 0.6798], ["O", 0.6299, 0.7895, 0.6107], ["B", 0.456, 0.8989, 0.4829], ["O", 0.0251, 0.8106, 0.7745], ["O", 0.4121, 0.328, 0.9776], ["B", 0.0801, 0.6665, 0.9451], ["O", 0.6988, 0.5819, 0.7319], ["B", 0.8311, 0.7732, 0.4809], ["B", 0.2498, 0.0497, 0.8669], ["O", 0.0793, 0.2208, 0.9598], ["O", 0.5133, 0.6206, 0.6066], ["O", 0.19, 0.0472, 0.9623], ["O", 0.8786, 0.6745, 0.7451], ["O", 0.3233, 0.3015, 0.4509], ["O", 0.3184, 0.9906, 0.5744], ["O", 0.1036, 0.3076, 0.6191], ["B", 0.425, 0.4349, 0.9611], ["B", 0.6207, 0.6708, 0.7367], ["B", 0.8157, 0.5773, 0.7362], ["O", 0.9449, 0.6295, 0.5894], ["P", 0.4984, 0.7966, 0.8725], ["O", 0.3724, 0.8652, 0.4538], ["B", 0.265, 0.2077, 0.5415], ["O", 0.8742, 0.0935, 0.7548], ["B", 0.0663, 0.3791, 0.5902], ["B", 0.1624, 0.8552, 0.8475], ["O", 0.3237, 0.8639, 0.9717], ["B", 0.033, 0.8253, 0.4701], ["B", 0.8386, 0.9036, 0.9167], ["O", 0.3597, 0.0416, 0.881], ["O", 0.2933, 0.3093, 0.5598], ["O", 0.3079, 0.4976, 0.5343], ["O", 0.1783, 0.2456, 0.8205], ["O", 0.6173, 0.4457, 0.5147], ["O", 0.6655, 0.9001, 0.5348], ["O", 0.2361, 0.4436, 0.6453], ["B", 0.4153, 0.9717, 0.553], ["O", 0.4621, 0.0024, 0.9383], ["O", 0.4207, 0.7975, 0.8363], ["B", 0.6321, 0.995, 0.5579], ["O", 0.0016, 0.5344, 0.6568], ["O", 0.4925, 0.4751, 0.462], ["B", 0.6836, 0.3727, 0.869], ["O", 0.897, 0.3694, 0.9832], ["O", 0.9106, 0.8907, 0.009], ["O", 0.9305, 0.0286, 0.5534], ["O", 0.8783, 0.3724, 0.4381], ["O", 0.0614, 0.6804, 0.9065], ["O", 0.136, 0.5951, 0.5154], ["O", 0.579, 0.7052, 0.5496], ["O", 0.6444, 0.6283, 0.43], ["B", 0.0941, 0.1059, 0.9509], ["O", 0.3935, 0.8746, 0.6707], ["O", 0.5505, 0.7943, 0.4844], ["O", 0.1384, 0.1275, 0.4367], ["O", 0.4877, 0.5033, 0.6618], ["O", 0.5097, 0.6467, 0.7488], ["O", 0.0682, 0.3122, 0.8742], ["O", 0.1068, 0.561, 0.9611], ["B", 0.2045, 0.0234, 0.5687], ["O", 0.742, 0.2855, 0.53], ["O", 0.3691, 0.3003, 0.7075], ["O", 0.9132, 0.1961, 0.8969], ["O", 0.4708, 0.3079, 0.5], ["O", 0.7917, 0.5523, 0.6354], ["O", 0.2166, 0.7596, 0.8318], ["O", 0.6541, 0.3078, 0.8999], ["O", 0.9072, 0.4483, 0.8162], ["O", 0.7062, 0.2375, 0.4645], ["O", 0.0698, 0.7624, 0.968], ["O", 0.5408, 0.585, 0.8123], ["O", 0.9268, 0.3925, 0.9147], ["O", 0.8685, 0.2583, 0.7925], ["B", 0.2534, 0.5855, 0.5148], ["O", 0.2111, 0.8043, 0.7039], ["O", 0.3244, 0.4928, 0.9535], ["O", 0.8711, 0.4738, 0.7332], ["O", 0.5454, 0.6697, 0.8784], ["O", 0.9643, 0.4792, 0.5171], ["O", 0.952, 0.3887, 0.5806], ["O", 0.2187, 0.4402, 0.7142], ["O", 0.7884, 0.8226, 0.4484], ["O", 0.0598, 0.8473, 0.8666], ["P", 0.4293, 0.8747, 0.9457], ["B", 0.2765, 0.3453, 0.7273], ["O", 0.9497, 0.8371, 0.5765], ["O", 0.9611, 0.9963, 0.6218], ["O", 0.4158, 0.4927, 0.8656], ["O", 0.646, 0.4098, 0.6332], ["O", 0.0119, 0.0454, 0.9314], ["B", 0.877, 0.2113, 0.7568], ["O", 0.2132, 0.9613, 0.8443], ["O", 0.1858, 0.135, 0.5569], ["B", 0.8654, 0.4116, 0.9477], ["O", 0.9116, 0.7385, 0.6398], ["B", 0.2491, 0.4173, 0.5555], ["O", 0.115, 0.9534, 0.5771], ["B", 0.8522, 0.3785, 0.7106], ["B", 0.9924, 0.9552, 0.5787], ["B", 0.9256, 0.0843, 0.9071], ["O", 0.2484, 0.2963, 0.7616], ["B", 0.1407, 0.2341, 0.8573], ["O", 0.1349, 0.7739, 0.4612], ["B", 0.7073, 0.8571, 0.7112], ["O", 0.1435, 0.4442, 0.5699], ["O", 0.7258, 0.0582, 0.5686], ["B", 0.8548, 0.0203, 0.7253], ["O", 0.5769, 0.687, 0.6678], ["O", 0.5295, 0.4861, 0.9545], ["B", 0.6303, 0.7803, 0.6505], ["O", 0.5066, 0.17, 0.901], ["O", 0.5208, 0.0145, 0.5672], ["O", 0.2797, 0.2451, 0.6487], ["O", 0.6925, 0.857, 0.6718], ["O", 0.7702, 0.4818, 0.9462], ["O", 0.6391, 0.4845, 0.8649]]}, "structure_after_r2scan": {"lattice_angstrom": [[11.592, 0.0, 0.0], [0.0, 11.592, 0.0], [0.0, 0.0, 34.617]], "sites_fractional": [["Ge", 0.0518, 0.0014, 0.4178], ["Ge", 0.2352, 0.2188, 0.4175], ["Ge", 0.9869, 0.4645, 0.4209], ["Ge", 0.2679, 0.7378, 0.4497], ["Ge", 0.5712, 0.0419, 0.4303], ["Ge", 0.7665, 0.2783, 0.4202], ["Ge", 0.5312, 0.5223, 0.4151], ["Ge", 0.7146, 0.7384, 0.4123], ["Ge", 0.1229, 0.3612, 0.3778], ["Sn", 0.3996, 0.1079, 0.3813], ["Ge", 0.1515, 0.8671, 0.3728], ["Sn", 0.3524, 0.6424, 0.3842], ["Ge", 0.6314, 0.3782, 0.3735], ["Sn", 0.8753, 0.1098, 0.3819], ["Ge", 0.5998, 0.8825, 0.3781], ["Sn", 0.8857, 0.6291, 0.3795], ["Ge", 0.9974, 0.2451, 0.3357], ["Ge", 0.2569, 0.0033, 0.3338], ["Ge", 0.0101, 0.7587, 0.3346], ["Ge", 0.2422, 0.4948, 0.3377], ["Ge", 0.503, 0.2529, 0.335], ["Ge", 0.7405, 0.9889, 0.3361], ["Ge", 0.4954, 0.7522, 0.3357], ["Ge", 0.7557, 0.5017, 0.3344], ["Ge", 0.125, 0.125, 0.2944], ["Ge", 0.375, 0.375, 0.2944], ["Ge", 0.125, 0.625, 0.2944], ["Ge", 0.375, 0.875, 0.2944], ["Ge", 0.625, 0.125, 0.2944], ["Ge", 0.875, 0.375, 0.2944], ["Ge", 0.625, 0.625, 0.2944], ["Ge", 0.875, 0.875, 0.2944], ["Ge", 0.0041, 0.9959, 0.2539], ["Ge", 0.2459, 0.2541, 0.2539], ["Ge", 0.0041, 0.4959, 0.2539], ["Ge", 0.2459, 0.7541, 0.2539], ["Ge", 0.5041, 0.9959, 0.2539], ["Ge", 0.7459, 0.2541, 0.2539], ["Ge", 0.5041, 0.4959, 0.2539], ["Ge", 0.7459, 0.7541, 0.2539], ["Ge", 0.125, 0.375, 0.2107], ["Sn", 0.375, 0.125, 0.2107], ["Ge", 0.125, 0.875, 0.2107], ["Sn", 0.375, 0.625, 0.2107], ["Ge", 0.625, 0.375, 0.2107], ["Sn", 0.875, 0.125, 0.2107], ["Ge", 0.625, 0.875, 0.2107], ["Sn", 0.875, 0.625, 0.2107], ["Ge", 0.0041, 0.2541, 0.1674], ["Ge", 0.2459, 0.9959, 0.1674], ["Ge", 0.0041, 0.7541, 0.1674], ["Ge", 0.2459, 0.4959, 0.1674], ["Ge", 0.5041, 0.2541, 0.1674], ["Ge", 0.7459, 0.9959, 0.1674], ["Ge", 0.5041, 0.7541, 0.1674], ["Ge", 0.7459, 0.4959, 0.1674], ["Ge", 0.125, 0.125, 0.127], ["Ge", 0.375, 0.375, 0.127], ["Ge", 0.125, 0.625, 0.127], ["Ge", 0.375, 0.875, 0.127], ["Ge", 0.625, 0.125, 0.127], ["Ge", 0.875, 0.375, 0.127], ["Ge", 0.625, 0.625, 0.127], ["Ge", 0.875, 0.875, 0.127], ["Ge", 0.9942, 0.0067, 0.0875], ["Ge", 0.2528, 0.2471, 0.084], ["Ge", 0.0019, 0.5002, 0.0854], ["Ge", 0.2493, 0.7541, 0.0889], ["Ge", 0.5081, 0.9921, 0.0873], ["Ge", 0.7474, 0.2556, 0.0844], ["Ge", 0.494, 0.4997, 0.0845], ["Ge", 0.7633, 0.7373, 0.0877], ["Ge", 0.124, 0.3731, 0.044], ["Sn", 0.3779, 0.1045, 0.0397], ["Ge", 0.1136, 0.8693, 0.0533], ["Sn", 0.352, 0.6237, 0.0388], ["Ge", 0.6207, 0.379, 0.0427], ["Sn", 0.8626, 0.1202, 0.0373], ["Ge", 0.636, 0.8631, 0.051], ["Sn", 0.8477, 0.585, 0.0367], ["Ge", 0.9862, 0.2742, 0.0017], ["Ge", 0.2252, 0.9742, 0.0053], ["Ge", 0.983, 0.7562, 0.0152], ["Ge", 0.2047, 0.5038, 0.9934], ["Ge", 0.5086, 0.2449, 0.0011], ["Ge", 0.7652, 0.943, 0.0005], ["Ge", 0.5297, 0.7336, 0.0104], ["Ge", 0.6411, 0.4963, 0.983], ["O", 0.8979, 0.0097, 0.7001], ["O", 0.7317, 0.3307, 0.8414], ["O", 0.8714, 0.7971, 0.9163], ["O", 0.7753, 0.1186, 0.5102], ["B", 0.035, 0.5424, 0.4996], ["O", 0.3643, 0.9106, 0.5175], ["O", 0.0743, 0.4342, 0.7951], ["O", 0.9817, 0.6142, 0.7976], ["O", 0.3019, 0.1715, 0.5159], ["P", 0.88, 0.6089, 0.6359], ["O", 0.3043, 0.657, 0.4911], ["O", 0.5086, 0.8291, 0.9673], ["O", 0.7541, 0.4936, 0.5465], ["B", 0.9803, 0.4957, 0.8048], ["O", 0.1366, 0.1336, 0.8737], ["B", 0.7287, 0.223, 0.5012], ["B", 0.8249, 0.354, 0.8189], ["O", 0.7271, 0.9554, 0.7343], ["B", 0.3317, 0.3041, 0.6683], ["P", 0.9642, 0.7035, 0.7648], ["B", 0.7125, 0.4499, 0.6492], ["P", 0.6217, 0.7769, 0.517], ["O", 0.0634, 0.5002, 0.4635], ["B", 0.4996, 0.6148, 0.6474], ["B", 0.9742, 0.7657, 0.8996], ["B", 0.8965, 0.762, 0.6035], ["B", 0.5012, 0.4114, 0.6491], ["B", 0.9465, 0.2915, 0.8987], ["O", 0.587, 0.2188, 0.9568], ["B", 0.3516, 0.2527, 0.4913], ["B", 0.6835, 0.416, 0.5288], ["B", 0.1425, 0.6979, 0.7113], ["B", 0.5544, 0.2325, 0.9192], ["O", 0.752, 0.737, 0.5138], ["O", 0.3158, 0.6584, 0.7921], ["O", 0.6382, 0.6485, 0.989], ["B", 0.1615, 0.3509, 0.6356], ["B", 0.2884, 0.8423, 0.7023], ["P", 0.4911, 0.5446, 0.8534], ["B", 0.8716, 0.4761, 0.5465], ["B", 0.5062, 0.3991, 0.4885], ["B", 0.2849, 0.7295, 0.8217], ["O", 0.8321, 0.271, 0.7252], ["O", 0.4828, 0.0056, 0.4716], ["B", 0.7866, 0.0727, 0.5471], ["B", 0.1474, 0.3422, 0.794], ["B", 0.5621, 0.713, 0.5914], ["O", 0.7368, 0.9146, 0.9512], ["O", 0.8335, 0.9938, 0.8979], ["O", 0.0483, 0.6622, 0.7317], ["O", 0.1885, 0.6316, 0.6833], ["O", 0.7662, 0.3913, 0.6774], ["O", 0.618, 0.7895, 0.7382], ["O", 0.3777, 0.8048, 0.9101], ["O", 0.9401, 0.7546, 0.4871], ["O", 0.5525, 0.8774, 0.8725], ["B", 0.402, 0.0791, 0.9069], ["O", 0.4341, 0.316, 0.649], ["B", 0.4293, 0.6334, 0.7832], ["O", 0.0085, 0.9292, 0.4606], ["B", 0.9091, 0.0098, 0.6635], ["B", 0.1757, 0.514, 0.679], ["O", 0.6123, 0.7978, 0.6138], ["B", 0.4009, 0.9257, 0.4802], ["O", 0.9752, 0.8238, 0.776], ["O", 0.3911, 0.3316, 0.9838], ["B", 0.0597, 0.6506, 0.9491], ["O", 0.6605, 0.5877, 0.7327], ["B", 0.8241, 0.7712, 0.4837], ["B", 0.209, 0.0426, 0.8678], ["O", 0.0527, 0.2276, 0.9576], ["O", 0.4964, 0.6289, 0.6083], ["O", 0.1688, 0.0638, 0.969], ["O", 0.8403, 0.6765, 0.7472], ["O", 0.2933, 0.2864, 0.4591], ["O", 0.2824, 0.9716, 0.5754], ["O", 0.0635, 0.3284, 0.6156], ["B", 0.405, 0.4333, 0.9639], ["B", 0.5834, 0.6779, 0.737], ["B", 0.7764, 0.5796, 0.7387], ["O", 0.9124, 0.6445, 0.5925], ["P", 0.4639, 0.7894, 0.8734], ["O", 0.3403, 0.872, 0.4507], ["B", 0.2528, 0.2078, 0.5496], ["O", 0.8478, 0.0985, 0.7594], ["B", 0.0301, 0.3874, 0.5833], ["B", 0.1248, 0.842, 0.8512], ["O", 0.2951, 0.8676, 0.9718], ["B", 0.0243, 0.814, 0.4667], ["B", 0.8152, 0.9001, 0.9216], ["O", 0.3168, 0.0436, 0.8836], ["O", 0.2788, 0.3174, 0.5628], ["O", 0.2843, 0.5006, 0.5329], ["O", 0.1607, 0.2615, 0.8222], ["O", 0.5882, 0.4539, 0.5101], ["O", 0.6359, 0.9026, 0.5315], ["O", 0.1888, 0.4661, 0.6437], ["B", 0.3783, 0.9632, 0.5525], ["O", 0.4329, 0.0046, 0.9376], ["O", 0.3776, 0.788, 0.8395], ["B", 0.597, 0.9894, 0.556], ["O", 0.9607, 0.5465, 0.6605], ["O", 0.4737, 0.4423, 0.4537], ["B", 0.6512, 0.37, 0.8665], ["O", 0.8743, 0.3673, 0.9847], ["O", 0.9043, 0.8833, 0.0038], ["O", 0.8936, 0.046, 0.5595], ["O", 0.8736, 0.3745, 0.4376], ["O", 0.0257, 0.6642, 0.9116], ["O", 0.117, 0.61, 0.5167], ["O", 0.5755, 0.7061, 0.5525], ["O", 0.6471, 0.6109, 0.4305], ["B", 0.072, 0.1112, 0.9534], ["O", 0.377, 0.88, 0.6884], ["O", 0.5489, 0.7644, 0.4829], ["O", 0.1326, 0.1187, 0.4363], ["O", 0.4601, 0.5149, 0.6634], ["O", 0.4706, 0.6542, 0.7475], ["O", 0.0362, 0.3114, 0.8737], ["O", 0.0842, 0.5439, 0.9643], ["B", 0.1755, 0.0243, 0.5741], ["O", 0.7173, 0.3022, 0.53], ["O", 0.327, 0.3271, 0.7068], ["O", 0.8901, 0.1878, 0.8986], ["O", 0.4538, 0.3011, 0.5024], ["O", 0.7553, 0.554, 0.6342], ["O", 0.1752, 0.7488, 0.8323], ["O", 0.6154, 0.3038, 0.8958], ["O", 0.8821, 0.4563, 0.822], ["O", 0.6941, 0.2511, 0.4644], ["O", 0.0681, 0.7469, 0.9718], ["O", 0.5058, 0.5888, 0.8103], ["O", 0.8991, 0.385, 0.9159], ["O", 0.8618, 0.2711, 0.7939], ["B", 0.2331, 0.591, 0.5131], ["O", 0.1916, 0.8053, 0.718], ["O", 0.3044, 0.4886, 0.9545], ["O", 0.828, 0.4738, 0.7373], ["O", 0.5101, 0.6616, 0.8781], ["O", 0.9311, 0.5174, 0.5159], ["O", 0.9165, 0.4114, 0.5768], ["O", 0.1617, 0.449, 0.7121], ["O", 0.7771, 0.8178, 0.4513], ["O", 0.0264, 0.8322, 0.8721], ["P", 0.4038, 0.8777, 0.9476], ["B", 0.2332, 0.3669, 0.7271], ["O", 0.9082, 0.8543, 0.5828], ["O", 0.9295, 0.015, 0.6288], ["O", 0.3829, 0.4861, 0.8615], ["O", 0.6116, 0.4094, 0.6349], ["O", 0.9951, 0.043, 0.9342], ["B", 0.8472, 0.2159, 0.7599], ["O", 0.1782, 0.9464, 0.848], ["O", 0.1745, 0.1417, 0.5685], ["B", 0.8406, 0.4064, 0.9491], ["O", 0.8634, 0.7455, 0.6433], ["B", 0.2247, 0.416, 0.5516], ["O", 0.0773, 0.965, 0.5812], ["B", 0.8093, 0.381, 0.7135], ["B", 0.9557, 0.9702, 0.5833], ["B", 0.9073, 0.0771, 0.9095], ["O", 0.2177, 0.3236, 0.763], ["B", 0.1102, 0.2365, 0.8566], ["O", 0.1157, 0.754, 0.4519], ["B", 0.6683, 0.8698, 0.7155], ["O", 0.1086, 0.4265, 0.5572], ["O", 0.6841, 0.0594, 0.5682], ["B", 0.8214, 0.0209, 0.7317], ["O", 0.5502, 0.698, 0.6702], ["O", 0.5096, 0.4807, 0.9555], ["B", 0.6055, 0.7914, 0.6534], ["O", 0.4606, 0.1778, 0.9024], ["O", 0.4843, 0.9993, 0.5669], ["O", 0.2335, 0.2677, 0.6491], ["O", 0.6603, 0.8708, 0.6759], ["O", 0.7444, 0.474, 0.9464], ["O", 0.6066, 0.4814, 0.8606]]}, "definitions": "The barrier for holes is the channel's valence edge less the insulator's, and that for electrons is the insulator's conduction edge less the channel's. By our own rule, the glass's valence edge passes over one filled level for every 20 anions, which in oxides usually puts it 0.2 to 0.7 eV under the highest, and with nitrogen can put it further. Its conduction edge passes over up to as many empty levels that are spread over fewer than ten atoms.", "notes_on_the_results": {"caveats": ["The channel has next to no gap in this calculation, and any that the real one has would lower the barrier for electrons."]}, "run_times": ["r²SCAN and HSE06 on the channel's crystal in our DFT code (8 atoms): 55 s on 16 vCPUs (Intel Xeon).", "melt, quench and vibrations of the glass with PET-MAD, 6 runs (130 atoms): 2,866 to 3,003 s each on 4 vCPUs (AMD EPYC).", "r²SCAN relaxation of the glass in our DFT code, with no result: 2,467 s on 16 vCPUs (Intel Xeon).", "r²SCAN relaxation of the glass in our DFT code, 5 runs (130 atoms): 525 to 730 s each on 16 vCPUs (AMD EPYC, Intel Xeon).", "levels of the glass in our DFT code, once with HSE06 and twice with dielectric-dependent PBE0, 5 runs (130 atoms): 299 to 601 s each on 16 vCPUs (AMD EPYC, Intel Xeon).", "melt and quench of the insulator on the channel with PET-MAD, 10 runs (265 atoms): 788 to 1,623 s each on 16 vCPUs (AMD EPYC, Intel Xeon).", "r²SCAN relaxation of the stack in our DFT code, 10 runs (265 atoms): 367 to 984 s each on 16 vCPUs (AMD EPYC, Intel Xeon)."]}